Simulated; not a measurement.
{"formula": "Hf2NbCo", "space_group": "P4/mmm", "property": "electric field gradients and quadrupole couplings", "method": {"name": "r²SCAN", "program": "dft", "known_error": "In our tests on 74 crystals, none a known magnet or with a U, 83 quadrupole couplings lay typically 10% from the measured ones, but small ones can be far off, and in four salts with nearly degenerate d orbitals Fe's Mössbauer splittings were mostly 1.6 to 3 times too large."}, "notes": ["The gradients are for atoms at rest. Vzz is the tensor's principal value of largest size. A coupling is the size of eQVzz/h, for the isotope's tabulated quadrupole moment Q (Stone, IAEA, INDC(NDS)-0833, 2021).", "Spin–orbit coupling is left out, which can move the gradients at and beside Hf. In our tests it moved some heavy elements' by next to nothing, and Bi's in Bi₂Se₃ by over half.", "The gradients are those of the magnetic state, whose order, uneven filling of the orbitals or slight distortion can give a site a gradient or an asymmetry that the structure's symmetry forbids. Where it makes a site's atoms differ, the largest is given. An NQR line leaves out the hyperfine field of that order, which would split it.", "The remaining notes are on the crystal's structure and ground state.", "r²SCAN puts the magnetic metals Cr, Fe and Co too low in energy beside many of their compounds, so one that has been made can seem unstable, most of all where that element is among its competing phases.", "r²SCAN can give a metal moments that are too large, or that the real one lacks, and can choose the wrong order."], "caution": "Some of these results are doubtful; see the notes after them.", "structure": {"cell": {"a": 3.151, "c": 7.251}, "sites": [["Hf", "2g", 0, 0, 0.2793], ["Nb", "1c", 0.5, 0.5, 0], ["Co", "1d", 0.5, 0.5, 0.5]], "relaxed_in": "r²SCAN", "starting_structure": "a calculated one from the Alexandria database"}, "values": {"sites": {"Hf": {"Vzz_1e21_V_per_m2": 1.48, "asymmetry": 0.0, "isotope": "177Hf", "quadrupole_coupling_size_MHz": 121, "highest_NQR_line_MHz": 25.9}, "Nb": {"Vzz_1e21_V_per_m2": 0.42, "asymmetry": 0.0, "Vzz_axis": "along c", "isotope": "93Nb", "quadrupole_coupling_size_MHz": 3.25, "highest_NQR_line_MHz": 0.541}, "Co": {"Vzz_1e21_V_per_m2": -1.36, "asymmetry": 0.0, "isotope": "59Co", "quadrupole_coupling_size_MHz": 13.8, "highest_NQR_line_MHz": 2.96}}}, "ground_state": {"method": "r²SCAN", "program": "dft", "energy_above_hull_meV_per_atom": 72, "magnetic_order": "ferromagnetic"}, "notes_on_the_results": {"notes": ["By Löwdin's projections, Nb's d orbitals hold 4.41 electrons, and dxy + dx²−y² − (dxz + dyz)/2 − dz² is −0.13, with z along the axis of Vzz. These counts move charge from anions to cations, so they compare only between sites with like neighbours, and to about 0.03 electron. A positive imbalance makes Vzz more positive, but uneven p orbitals, which aren't counted, often outweigh it.", "At Hf and Co, a coarser mesh of k-points may change the gradient by up to a quarter, or by 0.04 × 10²¹ V/m² where it is small."]}, "run_times": {"this_property": ["r²SCAN single point with electric field gradients, 2 runs (4 atoms, spin-polarised): 46 s (5,184 k-points) and 71 s (13,750 k-points) on 16 vCPUs (AMD EPYC).", "r²SCAN single point (4 atoms, 3,600 k-points, spin-polarised): 2.0 min on 4 vCPUs (AMD EPYC).", "Together these used 39 vCPU-minutes."]}}